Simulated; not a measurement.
{"series": "tmeda* → CH3N(CH2)CH2CH2N(CH3)CH3* + H* (tmeda is tetramethylethylenediamine, C6H16N2), on the clean faces of conductors", "what_changes": "the face", "about": "These values are gathered from the members' own records, and the series may have further members that aren't given here. A pair of members is compared in the methods that have both. The methods disagree on it if two put it in opposite orders, each by more than any stated margin, and it's otherwise too close to tell if one is within that margin. Signs are counted likewise. A percentage is null where the mean size is within the margin. Agreement between methods doesn't show that they're right.", "quantities": [{"quantity": "the reaction's energy, in eV", "methods_and_checks": ["Plane-wave PAW DFT. rev-vdW-DF2 made the structures and vibrations, from starts that learned potentials proposed, and r²SCAN+rVV10, optB88-vdW and RPBE are single points on those structures. optB88-vdW is close kin to rev-vdW-DF2, so their agreement shows little, and RPBE has no dispersion, so it binds large fragments too weakly. A star marks what is adsorbed. Each fragment is alone in its cell on a clean face, where a film that grows is crowded and rough. Energies are electronic, with no zero-point energy unless they say so. Against 9 binding energies of H, O and small molecules on Ru, Rh and Ir, derived from measurements, the mean absolute error was 0.33 eV (29% of the mean size) in rev-vdW-DF2, 0.49 (43%) in r²SCAN+rVV10, 0.33 (29%) in optB88-vdW and 0.29 (25%) in RPBE. In rev-vdW-DF2, all of them were too strong. RPBE's error is mostly that of NH₃ and two alkanes, which it binds too weakly or not at all. In rev-vdW-DF2, 7 differences between them of over 0.2 eV (0.61 on average) were 25% off, and 100% had the right sign. So rev-vdW-DF2 missed our pass mark (0.2 eV and 25%, with differences under 50% off and 85% right in sign). Trends between faces are barely tested. No measured case had a halogen, a precursor or a large ligand, or was on Mo or a compound."], "members": [{"member": "CoAl(110)", "rev-vdW-DF2": -0.42, "r²SCAN+rVV10": -0.71, "optB88-vdW": -0.19, "RPBE": -0.19}, {"member": "CoSi(100)", "rev-vdW-DF2": 0.27, "r²SCAN+rVV10": 0.24, "optB88-vdW": 0.31, "RPBE": 0.29}, {"member": "CoSi₂(110)", "rev-vdW-DF2": -0.02, "r²SCAN+rVV10": -0.19, "optB88-vdW": 0.02, "RPBE": 0.26}, {"member": "CoSi₂(111)", "rev-vdW-DF2": 0.26, "r²SCAN+rVV10": 0.09, "optB88-vdW": 0.38, "RPBE": 0.4}, {"member": "NiAl(100)", "rev-vdW-DF2": -0.66, "r²SCAN+rVV10": -0.7, "optB88-vdW": -0.74, "RPBE": -0.55}, {"member": "NiAl(110)", "rev-vdW-DF2": 0.41, "r²SCAN+rVV10": 0.26, "optB88-vdW": 0.51, "RPBE": 0.63}, {"member": "NiSi(111)", "rev-vdW-DF2": -0.37, "r²SCAN+rVV10": -0.5, "optB88-vdW": -0.36, "RPBE": -0.24}, {"member": "Ni₂Al₃(10-11)", "rev-vdW-DF2": -0.51, "r²SCAN+rVV10": -0.56, "optB88-vdW": -0.59, "RPBE": -0.44}], "agreement": {"margin": 0.05, "all methods but RPBE": {"on_each_member's_sign": {"agree": 7, "disagree": 0, "too_close_to_tell": 1}, "on_each_pair's_order": {"agree": 23, "disagree": 3, "too_close_to_tell": 2}}, "all methods": {"on_each_member's_sign": {"agree": 7, "disagree": 1}, "on_each_pair's_order": {"agree": 22, "disagree": 3, "too_close_to_tell": 3}}, "r²SCAN+rVV10 against rev-vdW-DF2": {"on_each_member's_sign": {"agree": 7, "disagree": 0, "too_close_to_tell": 1}, "on_each_pair's_order": {"agree": 23, "disagree": 1, "too_close_to_tell": 4}, "mean_difference": -0.129, "mean_absolute_difference_as_percent_of_the_mean_size": 35.3, "mean_absolute_difference_in_changes_between_members_as_percent_of_their_mean_size": 20.7}, "optB88-vdW against rev-vdW-DF2": {"on_each_member's_sign": {"agree": 7, "disagree": 0, "too_close_to_tell": 1}, "on_each_pair's_order": {"agree": 26, "disagree": 0, "too_close_to_tell": 2}, "mean_difference": 0.0475, "mean_absolute_difference_as_percent_of_the_mean_size": 24.0, "mean_absolute_difference_in_changes_between_members_as_percent_of_their_mean_size": 25.0}, "RPBE against rev-vdW-DF2": {"on_each_member's_sign": {"agree": 7, "disagree": 0, "too_close_to_tell": 1}, "on_each_pair's_order": {"agree": 25, "disagree": 0, "too_close_to_tell": 3}, "mean_difference": 0.15, "mean_absolute_difference_as_percent_of_the_mean_size": 41.1, "mean_absolute_difference_in_changes_between_members_as_percent_of_their_mean_size": 21.5}}}, {"quantity": "the barrier, as the rise from the reactants to the highest of them, the top and the products, in eV", "methods_and_checks": ["Plane-wave PAW DFT. rev-vdW-DF2 made the structures and vibrations, from starts that learned potentials proposed, and r²SCAN+rVV10, optB88-vdW and RPBE are single points on those structures. optB88-vdW is close kin to rev-vdW-DF2, so their agreement shows little, and RPBE has no dispersion, so it binds large fragments too weakly. A star marks what is adsorbed. Each fragment is alone in its cell on a clean face, where a film that grows is crowded and rough. Energies are electronic, with no zero-point energy unless they say so. Against 15 barriers of small molecules on Ru, Rh, Ir and NiAl, derived from measurements (three are those of functionals that match molecular beams, one of them RPBE), the mean absolute error was 0.41 eV (46% of the mean size) in rev-vdW-DF2, 0.50 (55%) in r²SCAN+rVV10, 0.35 (39%) in optB88-vdW and 0.16 (18%) in RPBE. On average rev-vdW-DF2 put the 7 from the gas 0.56 eV (77%) too low, the 5 splittings on the surface 0.29 eV (31%) too low and the 3 recombinations 0.28 eV (22%) too high. In rev-vdW-DF2, 29 differences between them of over 0.2 eV (0.87 on average) were 58% off, and 86% had the right sign. So rev-vdW-DF2 missed our pass mark (0.2 eV and 25%, with differences under 50% off and 85% right in sign). RPBE met it. Trends between faces are barely tested. No measured case had a halogen, a precursor or a large ligand, or was on Mo or a silicide."], "members": [{"member": "CoAl(110)", "rev-vdW-DF2": 0.62, "r²SCAN+rVV10": 0.55, "optB88-vdW": 0.75, "RPBE": 0.8}, {"member": "CoSi(100)", "rev-vdW-DF2": 0.78, "r²SCAN+rVV10": 0.77, "optB88-vdW": 0.88, "RPBE": 0.87}, {"member": "CoSi₂(110)", "rev-vdW-DF2": 0.96, "r²SCAN+rVV10": 0.99, "optB88-vdW": 1.03, "RPBE": 0.91}, {"member": "CoSi₂(111)", "rev-vdW-DF2": 1.17, "r²SCAN+rVV10": 1.03, "optB88-vdW": 1.32, "RPBE": 1.37}, {"member": "NiAl(100)", "rev-vdW-DF2": 1.21, "r²SCAN+rVV10": 1.26, "optB88-vdW": 1.25, "RPBE": 1.35}, {"member": "NiAl(110)", "rev-vdW-DF2": 1.27, "r²SCAN+rVV10": 1.21, "optB88-vdW": 1.39, "RPBE": 1.46}, {"member": "NiSi(111)", "rev-vdW-DF2": 1.48, "r²SCAN+rVV10": 1.58, "optB88-vdW": 1.47, "RPBE": 1.22}, {"member": "Ni₂Al₃(10-11)", "rev-vdW-DF2": 1.29, "r²SCAN+rVV10": 1.37, "optB88-vdW": 1.31, "RPBE": 1.4}], "agreement": {"margin": 0.05, "all methods but RPBE": {"on_each_member's_sign": {"agree": 8, "disagree": 0}, "on_each_pair's_order": {"agree": 23, "disagree": 2, "too_close_to_tell": 3}}, "all methods": {"on_each_member's_sign": {"agree": 8, "disagree": 0}, "on_each_pair's_order": {"agree": 17, "disagree": 6, "too_close_to_tell": 5}}, "r²SCAN+rVV10 against rev-vdW-DF2": {"on_each_member's_sign": {"agree": 8, "disagree": 0}, "on_each_pair's_order": {"agree": 24, "disagree": 0, "too_close_to_tell": 4}, "mean_difference": -0.0025, "mean_absolute_difference_as_percent_of_the_mean_size": 6.2, "mean_absolute_difference_in_changes_between_members_as_percent_of_their_mean_size": 29.4}, "optB88-vdW against rev-vdW-DF2": {"on_each_member's_sign": {"agree": 8, "disagree": 0}, "on_each_pair's_order": {"agree": 25, "disagree": 0, "too_close_to_tell": 3}, "mean_difference": 0.0775, "mean_absolute_difference_as_percent_of_the_mean_size": 7.3, "mean_absolute_difference_in_changes_between_members_as_percent_of_their_mean_size": 20.3}, "RPBE against rev-vdW-DF2": {"on_each_member's_sign": {"agree": 8, "disagree": 0}, "on_each_pair's_order": {"agree": 19, "disagree": 4, "too_close_to_tell": 5}, "mean_difference": 0.075, "mean_absolute_difference_as_percent_of_the_mean_size": 13.9, "mean_absolute_difference_in_changes_between_members_as_percent_of_their_mean_size": 49.5}}}]}